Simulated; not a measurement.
{"reaction": "[Sr(OiPr)2]2 → 2 Sr(OiPr)2", "what": "Splitting the dimer of diisopropoxostrontium, in the gas", "ligands": {"OiPr": "isopropoxo"}, "about": "Each species is calculated as one uncharged molecule in vacuum, in its lowest form found, whatever its form in a real solid, liquid or vapour. Molecules are chosen to fill series, and some have never been made.", "series": ["Splitting the dimer of M(OiPr)2, in the gas", "Splitting the dimer of SrZ2, in the gas"], "method": {"program": "The DFT code, in Gaussian basis sets, with all electrons and scalar relativity (X2C).", "structures": "Shapes, conformers and spins were searched with the learned potential OrbMol-v2. The lowest few of each spin were then relaxed in PBE0-D3(BJ), which also gave the harmonic vibrations. That used x2c-TZVPPall on C and H, and the energies' basis on other atoms.", "energies": "Single points on those structures, each with a search for lower electronic states, in x2c-TZVPPall (quadruple zeta from K on) with added diffuse functions, and with no counterpoise correction. Open shells are unrestricted, and so is a singlet where that lowers it. Each species has the spin that is lowest in ωB97M-V, which is the main method. ωB97M(2) is a double hybrid.", "thermal_terms": "An ideal gas at 1 bar, of rigid rotors with PBE0-D3(BJ)'s unscaled harmonic vibrations. The entropy of modes under about 100 cm⁻¹ is damped by Grimme's formula. Only one conformer counts, so entropies and free energies of floppy molecules are rough. All the methods share these terms, and the spin–orbit shift.", "charges_and_bond_orders": "Intrinsic charges and spin populations come from the DFT code's own form of intrinsic atomic orbitals, and bond orders are Wiberg–Mayer indices in similar orbitals.", "spin_orbit_coupling": "Its shift is that of self-consistent two-component PBE0, in a triple-zeta basis with spin–orbit core potentials on heavy atoms. A light degenerate radical has its first-order lowering instead, and a free F, Cl or Br atom has its hydride's shift plus that lowering (an atom's from the DFT code's built-in PBE atom)."}, "check_against_measurements": "This reaction counts as unchecked, as the check had too few cases like it. On 20 measured enthalpies of splitting dimers (halides of Li, Na, K, Al, Ga, In, Sn and Fe, and Al2Me6), ωB97M-V is off by a mean of 5 kJ/mol (3.1%), and passes the marks that were set beforehand.", "check_of_the_search": "Of 139 random reactions that were searched again, with 2.5 times the effort and other random starts, 0 of 263 species and 2 of 32 saddles came out over 4 kJ/mol lower. The largest fall in a barrier was 41 kJ/mol (13%). The reaction enthalpies moved by a mean of 0.1 kJ/mol (0.04%). That leaves out 1 whose repeat hadn't ended.", "products_less_reactants": {"enthalpy_at_298_K_kJ_per_mol": {"ωB97M-V": 257.4, "PBE0-D3(BJ)": 249.1, "r²SCAN-D4": 253.0, "ωB97M(2)": 259.6}, "agreement": "The 4 values agree on its sign. They span 10 kJ/mol, or 4% of ωB97M-V's.", "its_parts_kJ_per_mol": {"ωB97M-V electronic energy": 260.8, "spin–orbit shift": 0.0, "PBE0-D3(BJ) zero-point energy": -2.6, "heating to 298 K": -0.8}, "PBE0-D3(BJ)_entropy_at_298_K_J_per_mol_K": 233, "ωB97M-V_Gibbs_energy_at_1_bar_kJ_per_mol": {"298 K": 188, "500 K": 138, "700 K": 89}, "D3(BJ)_dispersion's_part_of_PBE0's_value_kJ_per_mol": 38.6}, "ceilings_on_the_rate": {"method": "A rough ceiling, as no path was searched: the equilibrium constant, times the rate at which the two products would rejoin if every collision of hard spheres 5 Å across did so, and at most kT/h. A barrier to rejoining, a change of spin or the need to line up makes the real rate lower, perhaps by powers of ten. It's the forward rate alone, in the high-pressure limit, so a small molecule at a reactor's pressure can be far slower, and a surface far faster. The rates aren't checked against measurements, and an error of 10 kJ/mol changes one 8-fold at 300 °C. The methods share their entropies, whose error can be tenfold too, and isn't in the spread.", "200 °C": {"log10_of_the_rate_per_s": {"ωB97M-V": -6.7, "PBE0-D3(BJ)": -5.8, "r²SCAN-D4": -6.2, "ωB97M(2)": -7.0}, "spread_across_methods_in_powers_of_ten": 1.2, "in_ωB97M-V": {"set_by": "the products' parting", "ΔH_kJ_per_mol": 255, "log10_of_the_prefactor_of_exp(−ΔH/RT)_per_s": 21.4}}, "300 °C": {"log10_of_the_rate_per_s": {"ωB97M-V": -1.7, "PBE0-D3(BJ)": -1.0, "r²SCAN-D4": -1.3, "ωB97M(2)": -1.9}, "spread_across_methods_in_powers_of_ten": 1.0, "in_ωB97M-V": {"set_by": "the products' parting", "ΔH_kJ_per_mol": 253, "log10_of_the_prefactor_of_exp(−ΔH/RT)_per_s": 21.3}}, "400 °C": {"log10_of_the_rate_per_s": {"ωB97M-V": 1.8, "PBE0-D3(BJ)": 2.4, "r²SCAN-D4": 2.1, "ωB97M(2)": 1.6}, "spread_across_methods_in_powers_of_ten": 0.8, "in_ωB97M-V": {"set_by": "the products' parting", "ΔH_kJ_per_mol": 251, "log10_of_the_prefactor_of_exp(−ΔH/RT)_per_s": 21.3}}}, "species": [{"species": "[Sr(OiPr)2]2", "name": "diisopropoxostrontium dimer", "formula": "C12H28O4Sr2", "spin": "singlet", "starts_relaxed": {"by the learned potential": 88, "by DFT, until clearly higher": 3}, "in_PBE0-D3(BJ)": {"bonds_to_the_centre": [{"ligand": "OiPr", "count": 1, "binds": "bridging", "distances_Å": {"Sr–O": [2.294, 2.498]}, "sum_of_those_bonds'_orders": 0.36, "ligand's_intrinsic_charge_e": -0.9}, {"ligand": "OiPr", "count": 1, "binds": "bridging", "distances_Å": {"Sr–O": [2.295, 2.517]}, "sum_of_those_bonds'_orders": 0.36, "ligand's_intrinsic_charge_e": -0.9}, {"ligand": "OiPr", "count": 1, "binds": "bridging", "distances_Å": {"Sr–O": [2.283, 2.501]}, "sum_of_those_bonds'_orders": 0.37, "ligand's_intrinsic_charge_e": -0.9}, {"ligand": "OiPr", "count": 1, "distances_Å": {"Sr–O": 2.187}, "bond_order": 0.3, "relaxed_force_constant_N_per_m": 177, "ligand's_intrinsic_charge_e": -0.95}], "angles_degrees": {"O–Sr–O": [74, 75, 131, 134, 142]}, "distance_between_the_centres_Å": 3.257, "bond_order_between_the_centres": 0.0, "centre's_charge_e": {"intrinsic": 1.83, "Bader": 1.64}, "dipole_moment_D": 9.67, "highest_filled_level_eV": -5.51, "orbital_gap_eV": 4.17, "zero_point_energy_kJ_per_mol": 1017.8, "entropy_at_298_K_J_per_mol_K": 766, "strongest_harmonic_infrared_bands_[cm⁻¹,km/mol]": [[1003, 222], [1192, 578], [1226, 297], [2935, 263], [3112, 284]], "atoms_Å": "Sr 0.000 0.000 0.000; C -0.503 3.365 -3.031; C -1.228 2.626 -1.908; C -0.868 3.237 -0.559; O -0.930 1.270 -1.939; H -0.774 2.940 -4.004; H 0.582 3.290 -2.888; H -0.753 4.428 -3.063; H -2.310 2.774 -2.064; H -1.129 4.297 -0.505; H 0.209 3.148 -0.383; H -1.398 2.730 0.252; C -2.139 -2.384 -1.224; C -1.007 -2.492 -2.238; C -1.540 -2.239 -3.647; O 0.022 -1.612 -1.933; H -2.568 -1.376 -1.248; H -1.771 -2.589 -0.215; H -2.944 -3.094 -1.426; H -0.633 -3.530 -2.211; H -0.734 -2.339 -4.384; H -1.971 -1.232 -3.709; H -2.323 -2.945 -3.933; Sr 0.678 0.201 -3.179; C 3.998 -0.392 -2.177; C 3.290 0.299 -1.016; C 3.303 -0.594 0.219; O 1.992 0.647 -1.366; H 5.035 -0.644 -1.945; H 3.478 -1.325 -2.427; H 4.010 0.260 -3.058; H 3.867 1.208 -0.774; H 4.318 -0.850 0.530; H 2.774 -1.531 0.009; H 2.821 -0.097 1.066; C 0.897 0.212 4.204; C -0.463 0.267 3.515; C -1.166 1.584 3.828; O -0.336 0.087 2.159; H 1.390 -0.737 3.981; H 1.532 1.021 3.827; H 0.816 0.314 5.290; H -1.080 -0.541 3.955; H -0.572 2.418 3.441; H -2.144 1.610 3.342; H -1.309 1.731 4.902"}}, {"species": "Sr(OiPr)2", "name": "diisopropoxostrontium", "formula": "C6H14O2Sr", "spin": "singlet", "starts_relaxed": {"by the learned potential": 32, "by DFT, until clearly higher": 3}, "in_PBE0-D3(BJ)": {"bonds_to_the_centre": [{"ligand": "OiPr", "count": 2, "distances_Å": {"Sr–O": 2.152}, "bond_order": 0.33, "relaxed_force_constant_N_per_m": 199, "ligand's_intrinsic_charge_e": -0.96}], "angles_degrees": {"O–Sr–O": [138]}, "centre's_charge_e": {"intrinsic": 1.92, "Bader": 1.64}, "dipole_moment_D": 4.39, "highest_filled_level_eV": -6.27, "orbital_gap_eV": 4.9, "zero_point_energy_kJ_per_mol": 507.6, "entropy_at_298_K_J_per_mol_K": 500, "strongest_harmonic_infrared_bands_[cm⁻¹,km/mol]": [[1026, 205], [1208, 487], [2913, 202], [3029, 117], [3112, 187]], "atoms_Å": "Sr 0.000 0.000 0.000; C -1.165 3.082 -2.624; C -1.974 2.522 -1.461; C -2.265 3.609 -0.434; O -1.323 1.453 -0.877; H -0.970 2.300 -3.360; H -1.685 3.903 -3.124; H -0.202 3.455 -2.260; H -2.946 2.188 -1.869; H -2.820 4.444 -0.870; H -2.851 3.200 0.392; H -1.325 3.996 -0.028; C 4.097 0.717 -0.583; C 3.486 -0.187 0.480; C 4.058 -1.596 0.384; O 2.108 -0.209 0.376; H 3.689 1.726 -0.502; H 3.859 0.332 -1.579; H 5.185 0.777 -0.489; H 3.779 0.219 1.464; H 5.144 -1.603 0.507; H 3.620 -2.234 1.155; H 3.819 -2.027 -0.592"}}], "notes_on_the_results": {"remarks": ["The dimer is bridged by 3 OiPr."]}, "run_times": ["search over shapes, conformers and spins, with the learned potential OrbMol-v2, 2 runs (23 to 46 atoms): 82 to 833 s each on 4 vCPUs (AMD EPYC).", "PBE0-D3(BJ) relaxations and vibrations, in the DFT code (46 atoms): 1,141 s on 32 vCPUs (Intel Xeon).", "single points in four functionals, with PBE0's charges and bond orders, in the DFT code (46 atoms): 493 s on 32 vCPUs (Intel Xeon).", "PBE0-D3(BJ) relaxations and vibrations, in the DFT code (23 atoms): 408 s on 8 vCPUs (AMD EPYC).", "single points in four functionals, with PBE0's charges and bond orders, in the DFT code (23 atoms): 169 s on 8 vCPUs (AMD EPYC).", "PBE0 single points without and with spin–orbit coupling, in the DFT code (46 atoms): 48 s on 16 vCPUs (AMD EPYC).", "PBE0 single points without and with spin–orbit coupling, in the DFT code (23 atoms): 17 s on 8 vCPUs (AMD EPYC)."]}